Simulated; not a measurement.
{"formula": "Sm2MgGe2", "space_group": "P4/mbm", "property": "optical response and colour of a metal", "method": {"name": "r²SCAN", "program": "our DFT code", "known_error": "In our tests on 21 metals, its reflectance near 633 nm missed the measured one by 4 percentage points in the median, but by 19 to 28 in copper, TiN and AuAl₂, and in an earlier test by 38 in VN."}, "notes": ["The spectrum is that of independent particles, without local fields or spin–orbit coupling. The free electrons' damping isn't calculated, but taken as 0.1 eV. The transitions between bands are smeared by 0.1 eV, and their lifetimes, which would smooth peaks and dips, are left out.", "A reflectance is a flat surface's at normal incidence, and the colour is that of its mirror reflection in daylight. They and ε are means over polarisations. The film is free-standing and has that mean ε, and the sunlight is AM1.5G. The sphere is far smaller than the wavelength, and a value for a range is a mean over photon energy.", "The 4f electrons of Sm are held in the core, so every transition from or to them is missing.", "The lowest plasmon is taken as the first energy at which ε₁ rises through zero with an ε₂ under 2, or under 5 if that zero is sharp. The strongest peak of energy loss can lie far higher. Over 8 eV ε₁ often grazes zero, so the plasmon can be many eV wide, and another zero could have counted. Its energy hasn't been tested against measurement.", "The remaining notes are on the crystal's structure and ground state.", "Sm is calculated as trivalent, with its 4f electrons held in the core, so their moment and levels are left out. Its PAW file is pslibrary's, regenerated with an added f projector that was set by agreement with VASP."], "structure": {"cell": {"a": 7.378, "c": 4.324}, "sites": [["Sm", "4g", 0.1785, 0.6785, 0], ["Mg", "2b", 0, 0, 0.5], ["Ge", "4h", 0.3791, 0.8791, 0.5]], "relaxed_in": "r²SCAN", "starting_structure": "a calculated one from the Materials Project"}, "values": {"unscreened_plasma_energy_of_free_electrons_eV": 2.56, "least_unscreened_plasma_energy_over_polarisations_eV": 2.25, "polarisation_of_plasmon_and_onset": "along c", "lowest_plasmon_eV": 14.35, "interband_onset_eV": null, "reflectance_percent": {"450 nm": 48, "550 nm": 47, "633 nm": 46, "650 nm": 46}, "permittivity_at_633_nm": {"ε1": 12, "ε2": 18}, "interband_ε2": {"0.5 eV": 15, "0.75 eV": 19, "1 eV": 15, "1.25 eV": 14, "1.5 eV": 17, "2 eV": 18, "3 eV": 15, "5 eV": 8.8}, "colour_CIELAB": {"L*": 74, "a*": -1, "b*": 0, "C*": 1}, "sunlight_absorbed_by_an_opaque_piece_percent": 54, "daylight_through_a_10_nm_film_percent": 24, "width_of_hyperbolic_range_eV": 0.0, "absorption_of_a_small_sphere_in_water_um2_per_um3": {"400 to 700 nm": 11, "700 to 1350 nm": 4.5}, "mean_interband_ε2_from_800_to_2500_nm": 16}, "ground_state": {"method": "r²SCAN", "program": "our DFT code", "energy_above_hull_meV_per_atom": 0, "magnetic_order_without_4f_moments": "none"}, "notes_on_the_results": {"notes": ["The free electrons' plasma energy is 2.56 eV (2.2 across c and 3.1 along c). The plasmon is given for light polarised along c, where the crystal conducts best. That polarisation's ε₁ first rises through zero at 0.66 eV, but with an ε₂ of 13 that is too damped to count as a plasmon. The lowest zero that is sharp, or has little loss, is the plasmon at 14.35 eV.", "Up to 8 eV, the mean ε₂ of the transitions between bands has local peaks of 19 at 0.8 eV and 19 at 2.3 eV. For light polarised along c, the ε₂ of the transitions between bands is already over 1 at 0.3 eV, the lowest energy that is looked at, so no onset is given. A clear window, in which it stays under 1 just above the plasmon, is looked for only where the plasmon lies under 5 eV.", "At 633 nm, depending on the polarisation, it reflects 47% across c and 44% along c, a contrast of 3 points.", "The absorption of a small sphere of it in water has no strong, clear peak between 0.5 and 5 eV, but rises to 60 μm² per μm³ by 5 eV. The sphere's plasmon needs ε₁ near −3.5 and a small ε₂.", "From 3.70 eV to 4.01 eV, ε₁ is negative for one polarisation and positive for another, and that is the widest of several such stretches. But to count as hyperbolic it has to be larger in size than ε₂ in both, and no such range is 0.05 eV wide. Within that stretch it comes nearest at 3.83 eV, where ε is −2.8 + 16i across c and 2.5 + 15i along c."]}, "run_times": {"this_property": ["Our DFT code, r²SCAN single point with independent-particle optics (10 atoms, 250 k-points, 86 empty bands): 16 min on 4 vCPUs (Intel Xeon 6975P-C)."]}}